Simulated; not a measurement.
{"formula": "Tl3NdTm2Se6", "space_group": "C2/m", "property": "refractive index and optical absorption", "method": {"name": "r²SCAN+rVV10 by independent particles, moved to HSE06's gap, without excitons, local fields, phonons or spin–orbit coupling", "program": "our DFT code", "known_error": "We have no test with 4f electrons held in the core, and in our tests on 54 other crystals with direct gaps over 1.2 eV, it missed the refractive index measured below the gap by 3% on average."}, "notes": ["If p, d or f levels of Tl form a band edge, spin–orbit coupling mixes them, which can brighten a weak or forbidden transition, though not one that parity forbids. The 4f electrons of Nd and Tm are held in the core, so every transition from or to them is missing, and the real crystal can absorb light below these onsets.", "The onsets share the error of HSE06's gap. In our tests on six semiconductors with 4f electrons in the core, HSE06's gap was narrower than the measured one, mostly an edge of absorption, by 0.35 eV on average and by up to 0.6.", "Coordinates of k are in the reciprocal axes of the conventional cell.", "The remaining notes are on the crystal's structure and ground state.", "Nd and Tm are calculated as trivalent, with their 4f electrons held in the core, so those moments and levels are left out. Their PAW files are pslibrary's, regenerated with an added f projector that was set by agreement with VASP.", "Tm's empty 4f level may really lie below the conduction band, and narrow the gap.", "The gap in r²SCAN+rVV10 is typically 20 to 30% too narrow, by our tests.", "The ground state's values with spin–orbit coupling are our DFT code's without it, plus the changes that VASP finds in r²SCAN, since our DFT code can't add it with our PAW files that hold 4f electrons in the core."], "caution": "Some of these results are doubtful; see the notes after them.", "structure": {"cell": {"a": 7.179, "b": 12.425, "c": 8.051, "beta": 107.28}, "sites": [["Tl", "2a", 0, 0, 0], ["Tl", "4g", 0, 0.3367, 0], ["Nd", "2d", 0, 0.5, 0.5], ["Tm", "4h", 0, 0.167, 0.5], ["Se", "4i", 0.222, 0, 0.7039], ["Se", "8j", 0.2419, 0.3271, 0.7072]], "relaxed_in": "r²SCAN+rVV10", "starting_structure": "a calculated one from the Alexandria database"}, "values": {"refractive_index_at_long_wavelengths": 2.74, "electronic_permittivity": 7.52, "refractive_index_at_589_nm": 3.0, "refractive_index_at_589_nm_by_polarisation": {"along b": 2.96, "along a": 2.96, "perpendicular to the ab plane": 3.08}, "birefringence_at_long_wavelengths": 0.088, "birefringence_at_589_nm": 0.113, "abbe_number": null, "onset_of_direct_absorption_at_1_per_μm_eV": 2.81, "onset_above_band_gap_eV": 1.1, "onset_of_direct_absorption_at_10_per_μm_eV": 3.37, "direct_absorption_at_589_nm_per_μm": 0.037, "efficiency_of_an_ideal_solar_cell_0.5_μm_thick_by_direct_absorption_percent": 4.6}, "ground_state": {"method": "r²SCAN+rVV10", "program": "our DFT code", "energy_above_hull_meV_per_atom": 4, "magnetic_order_without_4f_moments": "none"}, "notes_on_the_results": {"notes": ["Every transition is moved up by 0.28 eV, which makes the least direct gap 2.03 eV, as in HSE06. The band gap in HSE06 is 1.70 eV, and without phonons nothing is absorbed between the two.", "The transition across r²SCAN+rVV10's least direct gap, at the zone-boundary point k = (0, 0, 0.5), is weak: its Kane energy 2|p|²/m is 0.14 eV, as a mean over polarisations. The first transition at that point whose mean Kane energy is 1 eV or more lies 1.10 eV higher.", "Direct absorption that is under 1 per μm, but can still matter in a thick piece, begins at the least direct gap of 2.03 eV.", "The polarisations' onsets lie close together: their spread, from where one reaches 1 per μm to where all do, is 0.06 eV.", "Up to 9 eV, the mean ε₂, smoothed by 0.1 eV, has peaks of 15 at 4.7 eV and 3.4 at 8.0 eV.", "Light of 589 nm lies above the direct gap, so the index there is the real part of a complex one, which we haven't tested and which can change fast with the wavelength. The mean index rises by 0.2490 from 656 to 486 nm, for an Abbe number of 8.0, which doesn't count, since the crystal absorbs at or near those wavelengths.", "Sunlight (AM1.5G) offers 22.4 mA/cm² above the band gap of 1.70 eV, of which a film 500 nm thick on a mirror, with no reflection at its front, absorbs 3.7 by direct transitions. With only the radiative loss of a perfect absorber with that gap, a film's efficiency would be 4.6%. With so indirect a gap a real film also absorbs with a phonon's help, as silicon does, and could be far more efficient.", "Spin–orbit coupling, which is left out, narrows the least direct gap by an estimated 0.17 eV, and may move the onsets by as much. The absorption at 589 nm could then be much stronger."]}, "run_times": {"this_property": ["Our DFT code, HSE06 single point with band energies (12 atoms, 48 k-points, bands at 4 k-points): 14 min on 16 vCPUs (Intel Xeon).", "Our DFT code, r²SCAN+rVV10 single point with independent-particle optics (12 atoms, 48 k-points, 160 bands, k·p interpolation between the k-points): 4.4 min on 4 vCPUs (Intel Xeon).", "Our DFT code, r²SCAN+rVV10 single point with independent-particle optics (12 atoms, 48 k-points, 1 k-point for the optics, 38 empty bands): 48 s on 4 vCPUs (Intel Xeon).", "Together these used 4.1 vCPU-hours."]}}